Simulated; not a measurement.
{"formula": "Mg4Ag3In", "space_group": "P4/mmm", "property": "Bader charges", "method": {"name": "r²SCAN, with Bader's analysis of the density", "program": "our DFT code", "known_error": "In our tests on over 100 crystals, our DFT code's and VASP's mean charges of an element differed by 0.01 e in the median, and by about 0.3 e at most, in perchlorates, where our DFT code's match a calculation with all the electrons."}, "notes": ["Sites are numbered by element in the order of the structure's list, and are given only where an element's atoms differ by 0.05 e or more.", "A Bader charge is not an oxidation state: in a salt it's usually smaller, and in an alloy it also counts how the atoms share the space.", "Our own script averages the atoms' charges, and gives any maximum of the density on a bond between two like atoms of a non-metal or metalloid to those atoms.", "Electrons between the atoms, as in an electride, count as an atom's unless the density has a maximum there."], "structure": {"cell": {"a": 4.703, "c": 6.884}, "sites": [["Mg", "4i", 0, 0.5, 0.2361], ["Ag", "1a", 0, 0, 0], ["Ag", "1b", 0, 0, 0.5], ["Ag", "1c", 0.5, 0.5, 0], ["In", "1d", 0.5, 0.5, 0.5]], "relaxed_in": "r²SCAN", "starting_structure": "a calculated one from the Alexandria database"}, "values": {"mean_charges_e": {"Mg": 1.55, "Ag": -1.57, "In": -1.47}, "charges_of_unlike_sites_e": {"Ag1": -1.7, "Ag2": -1.38, "Ag3": -1.64}, "mean_basin_volumes_Å3": {"Mg": 6.5, "Ag": 30.6, "In": 34.4}}, "ground_state": {"method": "r²SCAN", "program": "our DFT code", "energy_above_hull_meV_per_atom": 10, "magnetic_order": "none"}, "run_times": {"this_property": ["Our DFT code, r²SCAN single point with Bader charges (8 atoms, 576 k-points): 16 s on 4 vCPUs (AMD EPYC)."]}}